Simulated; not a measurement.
{"formula": "Ra2GdCu2CoO7", "space_group": "Pmmm", "property": "effective masses", "method": {"name": "r²SCAN+U without spin–orbit coupling or phonons, as the bare bands' conductivity masses, averaged over each edge's carriers at 300 K", "program": "The DFT code and BoltzTraP2 26.3.1", "known_error": "We have no test on magnets, whose masses depend strongly on the functional and the U."}, "notes": ["A carrier's mass is the harmonic mean over directions.", "The distance to the next band is the least at one k-point, among the states within 0.1 eV of the edge.", "Spin–orbit coupling on its heavy atoms can change the masses markedly.", "The moments are held in their order, which a real crystal may have lost at 300 K. Another order, even of nearly the same energy, can halve or double a heavy mass.", "Values are capped at 50 mₑ. A heavier mass is only rough, and the interpolation's noise can make it far too light.", "These masses can depend strongly on the U, and with the same U two codes differed by a quarter in one of our tests. Real carriers in such a crystal may hop as small polarons, which are left out.", "The remaining notes are on the crystal's structure and ground state.", "Nearly all the compounds of Ra from which the hull is built are copies of like elements' compounds, so a missing competing phase is likelier than usual.", "r²SCAN binds monovalent Cu in oxides too weakly against divalent Cu and the metal, by about 0.1 eV for each Cu atom in our test against measurement. So it makes Cu₂O unstable against CuO and Cu, though the real one is stable.", "r²SCAN+U can choose the wrong magnetic order, or give one to a crystal that really has none."], "caution": "Some of these results are doubtful; see the notes after them.", "structure": {"cell": {"a": 3.898, "b": 3.892, "c": 12.103}, "sites": [["Ra", "2q", 0, 0, 0.3133], ["Gd", "1a", 0, 0, 0], ["Cu", "2t", 0.5, 0.5, 0.1325], ["Co", "1h", 0.5, 0.5, 0.5], ["O", "1d", 0.5, 0, 0.5], ["O", "2r", 0, 0.5, 0.1209], ["O", "2s", 0.5, 0, 0.1199], ["O", "2t", 0.5, 0.5, 0.3517]], "relaxed_in": "r²SCAN+U (U = 2.3 eV on Co)", "starting_structure": "a guess, made by putting other elements into another crystal's structure, with its cell estimated from like compounds, by learned potentials and a fit to DFT's volumes"}, "values": {"electron_mass_mₑ": 0.76, "electron_masses_by_direction_mₑ": {"along b": 0.36, "along a": 1.0, "along c": 4.7}, "electron_density_of_states_mass_mₑ": 1.3, "effective_density_of_conduction_states_at_300_K_per_cm3": 3.6e+19, "distance_to_the_next_conduction_band_of_its_spin_eV": 0.01, "hole_mass_mₑ": 0.62, "hole_masses_by_direction_mₑ": {"along b": 0.41, "along a": 0.42, "along c": "over 50"}, "hole_density_of_states_mass_mₑ": 2.9, "effective_density_of_valence_states_at_300_K_per_cm3": 1.3e+20, "distance_to_the_next_valence_band_of_its_spin_eV": 0.0}, "ground_state": {"method": "r²SCAN+U", "program": "dft", "energy_above_hull_meV_per_atom": 26, "magnetic_order": "antiferromagnetic"}, "notes_on_the_results": {"notes": ["Holes: 0.41 mₑ along b, 0.42 along a and 130 along c, with a harmonic mean of 0.62. Their density-of-states mass, with all bands and valleys, is 2.94 mₑ. At the edge's own wavevector, the next band of its spin lies 0.02 eV lower. Among the states within 0.1 eV of the edge, that vertical distance falls to zero.", "HSE06 puts a band edge in another valley, so the masses may differ from these.", "The gap of these bands, 0.34 eV, is well under HSE06's, 1.67, but HSE06 can overstate the gaps of such compounds, so either may be the nearer.", "The real crystal may be a metal, without these band edges.", "The magnetic cell is twice as large as the crystal's primitive cell. That folds the bands, so the next band can be the same one, brought from another wavevector.", "The remaining notes are on the crystal's structure and ground state.", "The crystal has moments on Cu, which has no U, and in our tests on such compounds the gap in r²SCAN+U was typically a third of HSE06's."]}, "run_times": {"this_property": ["r²SCAN+U single point with band energies, 7 runs (26 atoms, 243 k-points, spin-polarised): from 17 min (bands at 46 k-points) to 33 min (bands at 320 k-points) on 16 vCPUs (Intel Xeon), summing to 2.9 h.", "BoltzTraP2, band interpolation and Boltzmann transport (26 atoms, 14 bands, 820 irreducible k-points): 32 s on 4 vCPUs (AMD EPYC).", "Together these used 46 vCPU-hours."]}}